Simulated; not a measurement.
{"formula": "AgGaSiSe4", "space_group": "I-4", "property": "second-order optical susceptibility", "method": {"name": "r²SCAN perturbation theory to third order, for the electrons at low frequency with the ions held, on the structure from r²SCAN+rVV10", "program": "The DFT code, with our own scripts for the figures over directions", "known_error": "In our tests on 17 crystals with gaps over 1.5 eV in r²SCAN, a main entry was typically 15% from the one measured with infrared light and at worst 3 times it, in NaNO₂, and small entries were far rougher."}, "notes": ["The response has local fields but no excitons, and keeps r²SCAN's own gap, which is about 2.2 eV on its k-mesh, though a mesh can miss the band edges.", "d is half of χ⁽²⁾, in Voigt's notation with x, y and z along a, b and c. Symmetry, and Kleinman's at low frequency, gives the entries that aren't listed, and all change sign in the inverted crystal.", "A powder's d is Kurtz and Perry's root mean square over orientations, which ignores phase matching. The largest d is a size, without its sign.", "Miller's ratio is the powder's d over the cube of the mean linear susceptibility.", "The remaining notes are on the crystal's structure and ground state.", "r²SCAN+rVV10 puts Cu's and Ag's filled d levels too high, so such a compound's gap is typically 0.6 to 1.1 eV too narrow, and can close."], "structure": {"cell": {"a": 5.749, "c": 10.253}, "sites": [["Ag", "2a", 0, 0, 0], ["Ga", "2c", 0, 0.5, 0.25], ["Si", "2b", 0, 0, 0.5], ["Se", "8g", 0.2146, 0.2336, 0.6346]], "relaxed_in": "r²SCAN+rVV10", "starting_structure": "a guess, made by putting other elements into a structure that a learned potential had relaxed, and scaling its cell"}, "values": {"powder_d_pm_per_V": 29.7, "largest_d_with_pump_and_harmonic_polarised_alike_pm_per_V": 40.5, "light_polarised_for_that_d": "at θ = 55° from z and φ = −35° from x", "d_pm_per_V": {"d14": 33.1, "d31": -11.6}, "refractive_indices_for_light_polarised": {"across c": 2.64, "along c": 2.632}, "miller_ratio_pm_per_V": 0.14}, "ground_state": {"method": "r²SCAN+rVV10", "program": "dft", "energy_above_hull_meV_per_atom": 0, "magnetic_order": "none"}, "run_times": {"this_property": ["r²SCAN DFPT Raman tensors and χ⁽²⁾ with their ground state (7 atoms, 4×4×4 k-mesh, 5×5×5 k-mesh for the density and further k-points of its own for the field's response): 2.5 min on 16 vCPUs (AMD EPYC)."]}}